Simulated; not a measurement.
{"material": "amorphous Co₄₆Fe₂₉B₂₀Ta₅", "nominal_atomic_percent": {"B": 20.0, "Co": 46.0, "Fe": 29.0, "Ta": 5.0}, "how_its_cells_were_made": "The learned potential PET-OMat-S 1.0 cooled 4 melts of about 100 atoms (starting temperature 2500 to 3000 K) at 68 to 83 K/ps, with its pressure corrected to DFT's, to 45% of their starting temperature, and then to 300 K in a few ps. VASP, in r²SCAN at one k-point, with collinear spin from a ferromagnetic start, then relaxed each glass's atoms and volume at 0 K. So fast a quench leaves more disorder than a real glass has, and the composition may really crystallise or unmix.", "cell": "Number 2 of 4. One cell's values scatter about the glass's.", "atoms_in_the_cell": {"B": 20, "Co": 47, "Fe": 29, "Ta": 5}, "structure": {"method": "A learned potential's quench, relaxed in r²SCAN by VASP.", "cubic_cell_side_angstrom": 10.174, "positions_angstrom": {"B": [[5.82, 8.85, 5.85], [2.84, 5.37, 4.79], [5.68, 9.13, 0.28], [0.41, 10.02, 3.19], [2.87, 1.83, 3.9], [6.3, 5.49, 10.12], [7.29, 2.64, 2.56], [0.73, 4.9, 7.42], [9.07, 6.19, 9.07], [8.79, 10.05, 7.71], [0.2, 5.6, 0.25], [8.37, 3.0, 9.97], [0.27, 3.26, 5.38], [9.64, 8.76, 4.15], [5.85, 4.01, 7.68], [8.04, 6.9, 2.15], [4.14, 0.36, 7.61], [0.41, 7.51, 5.02], [5.82, 0.89, 7.69], [4.37, 0.72, 3.84]], "Co": [[10.05, 5.97, 2.21], [3.19, 7.24, 8.5], [4.63, 8.81, 4.24], [0.84, 1.65, 4.21], [9.39, 3.42, 1.48], [1.78, 2.2, 2.15], [4.63, 4.69, 5.66], [4.94, 5.76, 8.09], [2.56, 0.76, 8.67], [7.3, 0.16, 6.42], [1.1, 9.56, 1.25], [2.31, 3.44, 5.4], [0.75, 5.51, 5.36], [4.53, 2.52, 4.73], [4.99, 7.07, 0.01], [2.12, 5.9, 2.95], [6.84, 3.68, 0.91], [6.81, 5.37, 6.47], [9.17, 8.18, 8.43], [8.82, 0.38, 4.22], [9.58, 1.18, 2.06], [3.11, 9.0, 6.76], [9.95, 4.15, 9.19], [2.55, 10.06, 3.3], [7.14, 9.84, 8.86], [8.93, 6.92, 4.07], [7.28, 8.86, 4.39], [3.57, 8.91, 10.17], [2.94, 0.71, 0.9], [4.8, 10.04, 1.97], [2.56, 7.47, 4.81], [8.27, 5.59, 0.53], [1.51, 4.32, 1.11], [7.2, 7.73, 6.65], [6.47, 1.12, 3.77], [5.0, 0.49, 5.83], [6.12, 5.94, 1.93], [9.21, 3.71, 6.87], [4.66, 7.13, 6.1], [3.88, 5.2, 1.27], [4.89, 4.04, 9.66], [0.62, 0.08, 7.61], [7.57, 4.41, 8.65], [4.41, 6.17, 3.63], [7.08, 6.74, 8.68], [0.82, 6.44, 8.7], [2.03, 6.82, 0.68]], "Fe": [[1.27, 2.8, 7.55], [1.02, 7.96, 2.96], [8.81, 8.94, 2.27], [3.25, 3.91, 3.21], [2.4, 4.79, 9.1], [7.48, 8.04, 0.35], [0.58, 3.99, 3.43], [3.04, 2.75, 10.1], [8.04, 4.82, 2.78], [4.86, 0.72, 9.61], [8.65, 2.67, 4.11], [2.59, 1.05, 6.01], [6.23, 8.28, 2.38], [9.56, 1.39, 6.15], [1.15, 9.55, 5.17], [6.46, 2.35, 9.07], [6.16, 3.98, 3.88], [2.69, 5.59, 6.85], [1.18, 7.71, 6.89], [9.18, 8.78, 6.12], [3.51, 7.92, 2.24], [1.43, 8.8, 9.22], [6.6, 6.54, 4.4], [9.35, 9.94, 9.96], [8.57, 4.79, 4.99], [9.88, 7.61, 0.52], [9.13, 6.28, 6.91], [5.22, 8.66, 8.11], [8.67, 1.82, 8.35]], "Ta": [[4.88, 2.37, 1.92], [0.56, 1.84, 10.0], [6.82, 2.63, 6.14], [7.23, 0.8, 1.01], [4.03, 2.73, 7.46]]}}, "density": {"method": "The volume that VASP's r²SCAN gave after the learned potential's quench.", "known_error": "Against 31 measured amorphous metals it was 3% high on average, and its root-mean-square error in a change was 9%.", "g_per_cm3": 8.69}}